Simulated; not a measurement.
{"formula": "C11H11BrO2", "space_group": "P-1", "property": "band gap", "method": {"name": "HSE06, without phonons or spin–orbit coupling, but for the values that name the coupling", "program": "dft", "known_error": ""}, "notes": ["Coordinates of k are in the reciprocal axes of the conventional cell."], "values": {"band_gap_eV": 3.57, "gap_type": "indirect", "valence_top_at": "zone-boundary point k = (0.5, 0.5, 0)", "conduction_bottom_at": "Γ", "least_direct_gap_eV": 3.61, "least_direct_gap_at": "Γ", "band_gap_with_spin_orbit_eV": 3.57}, "structure": {"cell": {"a": 6.031, "b": 7.484, "c": 11.771, "alpha": 80.08, "beta": 89.45, "gamma": 70.8}, "sites": [["C", "2i", 0.0146, 0.075, 0.162], ["C", "2i", 0.1688, 0.8677, 0.3382], ["C", "2i", 0.1871, 0.8521, 0.9211], ["C", "2i", 0.1968, 0.7119, 0.0109], ["C", "2i", 0.2625, 0.3901, 0.7978], ["C", "2i", 0.2774, 0.545, 0.7173], ["C", "2i", 0.3683, 0.4714, 0.183], ["C", "2i", 0.3808, 0.6271, 0.1017], ["C", "2i", 0.4296, 0.3057, 0.8883], ["C", "2i", 0.4613, 0.6164, 0.7272], ["C", "2i", 0.4736, 0.7869, 0.6459], ["H", "2i", 0.0512, 0.6557, 0.0171], ["H", "2i", 0.1311, 0.7497, 0.3932], ["H", "2i", 0.1689, 0.9789, 0.3876], ["H", "2i", 0.1209, 0.3337, 0.7889], ["H", "2i", 0.1444, 0.6114, 0.6473], ["H", "2i", 0.2277, 0.4136, 0.1742], ["H", "2i", 0.326, 0.9142, 0.9049], ["H", "2i", 0.3385, 0.8161, 0.3006], ["H", "2i", 0.3081, 0.8715, 0.5988], ["H", "2i", 0.4139, 0.187, 0.9514], ["H", "2i", 0.4534, 0.1232, 0.3138], ["O", "2i", 0.0171, 0.0551, 0.7504], ["O", "2i", 0.1906, 0.1214, 0.1561], ["Br", "2i", 0.3063, 0.2924, 0.4789]], "relaxed_in": "r²SCAN+rVV10", "starting_structure": "a measured one from the Crystallography Open Database"}, "ground_state": {"method": "r²SCAN+rVV10", "program": "dft", "energy_above_hull_meV_per_atom": 194, "band_gap_eV": 2.87, "magnetic_order": "none"}, "notes_on_the_results": {"notes": ["Spin–orbit coupling doesn't change the gap in r²SCAN on this structure, and so is taken not to change HSE06's.", "The remaining notes are on the crystal's structure and ground state.", "Its volume ends 8% smaller than in the measured structure from which it began. The calculation leaves out thermal and zero-point expansion."]}, "run_times": {"this_property": ["HSE06 single point with band energies (50 atoms, 24 k-points, bands at 4 k-points): 15 s on 32 vCPUs (AMD EPYC).", "r²SCAN single point, 2 runs (50 atoms): 9 s (24 k-points) and 22 s (90 k-points) on 16 vCPUs (Intel Xeon).", "r²SCAN single point with band energies, 2 runs (50 atoms, 24 k-points): 15 s (bands at 22 k-points) and 47 s (bands at 87 k-points) on 16 vCPUs (Intel Xeon).", "r²SCAN+SOC single point with band energies (50 atoms, 24 k-points, with a search for the band edges over many further k-points): 30 s on 16 vCPUs (Intel Xeon).", "Together these used 41 vCPU-minutes.", "Of these, the runs added for a study of the band edges with spin–orbit coupling (methods run: r²SCAN, r²SCAN+SOC) used 33 vCPU-minutes.", "A calculation may also rest on runs that weren't added for it."]}}